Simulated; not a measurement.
{"formula": "AuF2", "space_group": "Immm", "property": "refractive index and optical absorption", "method": {"name": "r²SCAN+rVV10 by independent particles, moved to HSE06's gap, without excitons, local fields, phonons or spin–orbit coupling", "program": "dft", "known_error": "We have no test on magnets, and in our tests on 54 other crystals with direct gaps over 1.2 eV, it missed the refractive index measured below the gap by 3% on average."}, "notes": ["The onsets share the error of HSE06's gap. We have no test on such magnets, and in our tests on 44 magnetic insulators of 3d metals HSE06 missed the measured gap by 0.7 eV on average.", "The remaining notes are on the crystal's structure and ground state.", "Without a U, the gap in r²SCAN+rVV10 of a compound with moments on an open d shell can be several times too narrow.", "With spin–orbit coupling a gap in r²SCAN+rVV10 is usually too narrow, so it needn't be nearer the real one than the gap without.", "r²SCAN+rVV10 can choose the wrong magnetic order, or give one to a crystal that really has none."], "caution": "Some of these results are doubtful; see the notes after them.", "values": {"refractive_index_at_long_wavelengths": 2.02, "electronic_permittivity": 4.25, "refractive_index_at_589_nm": 2.25, "refractive_index_at_589_nm_by_polarisation": {"along a": 3.25, "along b": 1.68, "along c": 1.82}, "birefringence_at_long_wavelengths": 0.962, "birefringence_at_589_nm": 1.565, "abbe_number": 3.1, "onset_of_direct_absorption_at_1_per_μm_eV": 2.82, "onset_above_band_gap_eV": 0.13, "onset_of_direct_absorption_at_10_per_μm_eV": 2.82, "direct_absorption_at_589_nm_per_μm": 0, "efficiency_of_an_ideal_solar_cell_0.5_μm_thick_by_direct_absorption_percent": 6.5}, "structure": {"cell": {"a": 3.409, "b": 4.832, "c": 5.628}, "sites": [["Au", "2a", 0, 0, 0], ["F", "4j", 0.5, 0, 0.2225]], "relaxed_in": "r²SCAN+rVV10", "starting_structure": "a calculated one from the Open Quantum Materials Database"}, "ground_state": {"method": "r²SCAN+rVV10", "program": "dft", "energy_above_hull_meV_per_atom": 119, "magnetic_order": "antiferromagnetic"}, "notes_on_the_results": {"notes": ["Every transition is moved up by 1.63 eV, which makes the least direct gap 2.82 eV, as in HSE06. The band gap in HSE06 is 2.69 eV, and without phonons nothing is absorbed between the two.", "The transition across r²SCAN+rVV10's least direct gap is weak: its Kane energy 2|p|²/m is 0.44 eV, as a mean over polarisations (1.3 along a, 0.00 along b and 0.01 along c). No transition at that point up to 3.0 eV higher has a mean Kane energy of 1 eV. But absorption is strong just above that gap, so the transition across the least direct gap doesn't describe the edge.", "The polarisations' onsets lie close together: their spread, from where one reaches 1 per μm to where all do, is 0.01 eV.", "Up to 10 eV, the mean ε₂, smoothed, has 5 peaks, of which the lowest in energy and the most prominent are 14 at 2.9 eV, 0.99 at 3.9 eV, 3.9 at 6.4 eV and 3.4 at 7.7 eV.", "The mean indices, the absorption, its onsets and the efficiency are from n and k averaged over the three principal polarisations, whose permittivities are the eigenvalues of the complex tensor. The electronic permittivity is the mean of those eigenvalues in the static limit, and so needn't be the mean index squared.", "Sunlight (AM1.5G) offers 4.1 mA/cm² above the band gap of 2.69 eV, of which a film 500 nm thick on a mirror, with no reflection at its front, absorbs 3.0 by direct transitions. With only the radiative loss of a perfect absorber with that gap, a film's efficiency would be 6.5%. That is as uncertain as the absorption near the edge.", "The shift exceeds the gap that it corrects, so the strength of the absorption near the edge is uncertain. Where that absorption is strong, the index is uncertain too, even at long wavelengths. In a magnet one shift for all transitions is crude, and those within an ion's own shell, which colour many such crystals, are missing. Its magnetic order, with its orbitals, has less symmetry than the given structure, and so adds to any difference between polarisations. Domains, or warmth, would average that part out. Local fields would lower the index and the absorption most for light polarised perpendicular to its chains. If p, d or f levels of Au form a band edge, spin–orbit coupling mixes them, which can brighten a weak or forbidden transition, though not one that parity forbids.", "The order of its spins splits polarisations that the given structure makes alike, so the spread of the onsets is unsure, and the birefringence may owe something to that order.", "Spin–orbit coupling, which is left out, narrows the band gap by an estimated 0.13 eV, and may move the onsets by as much. The Abbe number would be lower, with the edge so near to blue light.", "The remaining notes are on the crystal's structure and ground state.", "The crystal's relaxation began in space group C2/m with 3 atoms in the primitive cell, and ended within 0.03 Å of the higher symmetry of space group Immm.", "Another structure of this formula, one built by analogy with a form of AgF₂, in space group Cmce, lies 48 meV per atom below the crystal.", "In its magnetic order, a distortion strains the crystal by up to 0.3%, which is averaged out in the structure that is given."]}, "run_times": {"this_property": ["HSE06 single point with band energies (6 atoms, 75 k-points, bands at 8 k-points, spin-polarised): 26 s on 16 vCPUs (AMD EPYC).", "r²SCAN+rVV10 single point with independent-particle optics, 2 runs (6 atoms, 486 k-points, spin-polarised): 20 s (1 k-point for the optics, 9 empty bands) and 1.9 min (20 empty bands) on 16 vCPUs (AMD EPYC).", "Together these used 42 vCPU-minutes."]}}